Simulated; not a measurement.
{"formula": "AgIn3P2Se2", "space_group": "P-4m2", "property": "point defect", "of": {"defect": "N on Se's site"}, "method": {"name": "HSE06 supercell at one k-point, with the atoms held where r²SCAN+rVV10 left them after a search in PBEsol, and corrected for its size", "program": "VASP 6.6.1, with our DFT code for the band gap and the permittivities, and pydefect 0.10.1 for the correction"}, "notes": ["Charges from +1 to −1 were calculated, in a supercell of 64 atoms whose images lie 11.8 Å apart. There, at one mean-value k-point, away from Γ, VASP relaxed nine defect structures with PBEsol, and then, with r²SCAN+rVV10, the best at each charge that the defect held. A relaxation stops, often at its first step in the second functional, once it is predicted to gain under 4 meV more in the first or 8 meV in the second, and that gain is counted. One that runs out of steps may have up to 50 meV left. The size correction (after Kumagai and Oba) uses a static permittivity of 10.3 to 11.2 by axis, from our DFT code's perturbation theory with r²SCAN. That functional gives this crystal a direct gap of only 0.47 eV, so the permittivity is a rough one, from a coarse k-mesh that avoids the points of high symmetry.", "Only the nearest neighbours are listed, so longer bonds may be left out.", "The remaining notes are on the crystal's structure and ground state.", "r²SCAN+rVV10 puts Cu's and Ag's filled d levels too high, so such a compound's gap is typically 0.6 to 1.1 eV too narrow, and can close."], "structure": {"cell": {"a": 4.175, "c": 12.172}, "sites": [["Ag", "1a", 0, 0, 0], ["In", "1d", 0, 0, 0.5], ["In", "2f", 0.5, 0.5, 0.2597], ["P", "2g", 0, 0.5, 0.3795], ["Se", "2g", 0, 0.5, 0.8686]], "relaxed_in": "r²SCAN+rVV10", "starting_structure": "a calculated one, made by putting other elements into a structure from the Materials Project or the Crystallography Open Database and relaxing it with the learned potential PET-OMat"}, "values": {"host_band_gap_eV": 0.94, "stable_charges": [0, -1], "transition_levels": [{"charges": "0/-1", "above_valence_band_eV": 0.53, "below_conduction_band_eV": 0.41}]}, "ground_state": {"method": "r²SCAN+rVV10", "program": "our DFT code", "energy_above_hull_meV_per_atom": 12, "magnetic_order": "none"}, "notes_on_the_results": {"notes": ["VASP then ran HSE06 on three of the defect's structures and on the perfect cell, with the atoms held. Those are the states that were stable in r²SCAN or might become so, and the hybrid hasn't tested any other charge. The valence-band top is the perfect cell's highest level, moved by r²SCAN's step from its k-point to the true top, and the gap of 0.9 eV is HSE06's by our DFT code.", "As the Fermi level rises through the gap, the defect's charge goes from 0 to −1. (0/−1) lies 0.53 eV above the valence-band top and 0.41 eV below the conduction-band bottom. No positive state was found to be stable in the gap.", "Counting from the valence-band top, the study from r²SCAN+rVV10's energies, in the same gap, has (0/−1) at 0.65 eV.", "At a charge of −1, it has 2 In at 2.11 Å and 2 Ag at 2.20 Å, where Se had 2 In at 2.61 Å and 2 Ag at 2.63 Å, and lies 0.3 Å off the site. At a charge of 0, with one unpaired electron and 45% of the atoms' spin on one N, it has 2 In at 2.15 Å and 2 Ag at 2.18 Å, where Se had 2 In at 2.61 Å and 2 Ag at 2.63 Å, and lies 0.4 Å off the site, and 2 Ag atoms have moved 0.7 Å towards the defect's site."], "on_the_method": {"known_error": "Only two deep acceptors' levels were checked, which were 0.06 and 0.13 eV deeper than measured."}}, "run_times": {"this_property": ["Our DFT code, r²SCAN single point, 2 runs (8 atoms): 8 s (50 k-points) and 14 s (243 k-points) on 4 vCPUs (AMD EPYC).", "Our DFT code, r²SCAN single point with band energies, 2 runs (8 atoms, 128 k-points): 12 s (bands at 3 k-points) and 20 s (bands at 78 k-points) on 4 vCPUs (AMD EPYC).", "Our DFT code, HSE06 single point, 2 runs (8 atoms, 147 k-points): 49 to 68 s each on 16 vCPUs (AMD EPYC).", "Our DFT code, r²SCAN single point with band energies (8 atoms, 147 k-points, bands at 4 k-points): 12 s on 4 vCPUs (AMD EPYC).", "Our DFT code, r²SCAN DFPT permittivity and Born charges with their ground state (8 atoms, 36 k-points): 3.8 min on 4 vCPUs (AMD EPYC).", "Our DFT code, r²SCAN DFPT Γ-point phonons with their ground state (8 atoms, 36 k-points): 12 min on 4 vCPUs (AMD EPYC).", "pydefect, finite-size charge corrections, 16 runs: 2 to 4 s each on 4 vCPUs (AMD EPYC), summing to 45 s.", "Its runs, timed or not, include those on the perfect crystal, and the semilocal search for the defect's structures."]}}